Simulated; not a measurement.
{"formula": "BaAsF", "space_group": "Cmcm", "property": "phonon spectrum", "method": {"name": "harmonic phonons by finite displacements in r²SCAN+rVV10", "program": "The DFT code for the forces and phonopy 4.13 for the interpolation, with our own scripts for the force constants and sums", "known_error": "In our tests on crystals that r²SCAN makes metals without moments, the entropy at 298 K was typically 2% from the measured one and at worst 13% too low (13 crystals), the highest optical frequency at Γ, without any longitudinal shift, typically 4% and at worst 14% (14), and the zone's boundary wasn't tested."}, "notes": ["The force constants are from frozen waves at 6 distinct wavevectors, on a superlattice that is at least 8 Å across.", "The electrons are smeared by 0.15 eV, which weakens any anomaly that comes from the Fermi surface.", "On a superlattice under 10 Å across the displacements may be off by 5% or more, since it has few of the long waves on which they rest.", "The sums over the modes are given whether or not the crystal survives to each temperature, and leave out anharmonicity, thermal expansion and the electrons' part.", "The k-points can move a metal's low modes far: in our tests a denser mesh raised one by half in one metal, and made a large imaginary one real in another.", "An instability that the Fermi surface causes between the calculated wavevectors could be missed, as could a weak one to a uniform strain.", "The Debye temperature is that of a Debye spectrum with the same mean frequency, and can lie far from the usual one, which rests on the sound waves.", "The dispersion's lines are in the reciprocal axes of the conventional cell, and run from Γ up to the wave that doubles the primitive cell. A point with * is interpolated, which is least sure for the lowest branches, and can make a real mode imaginary. On a superlattice under 10 Å across, a low mode with * can be off by half or more, as one was in our test of HfVGe.", "Wavevectors q are in the reciprocal axes of the conventional cell. After ≡ comes the shortest equivalent one."], "values": {"has_imaginary_modes": false, "highest_frequency_cm-1": 278, "optical_frequencies_at_gamma_cm-1": [82, 84, 90, 100, 102, 107, 136, 151, 207, 208, 213, 235, 244, 246, 252], "frequencies_at_zone_boundary_cm-1": {"q = (1, 0, 0) ≡ (0, 1, 0)": [45, 51, 58, 58, 59, 74, 98, 101, 112, 146, 152, 207, 208, 213, 229, 243, 252, 259], "q = (1/2, 1/2, 0)": [53, 71, 72, 72, 80, 82, 88, 103, 133, 134, 150, 214, 216, 225, 226, 233, 256, 258], "q = (0, 0, 1/2)": [65, 65, 73, 73, 86, 86, 90, 90, 128, 128, 200, 200, 220, 220, 232, 232, 249, 249], "q = (1, 0, 1/2) ≡ (0, 1, 1/2)": [68, 68, 76, 76, 83, 83, 84, 84, 129, 129, 202, 202, 217, 217, 233, 233, 250, 250], "q = (1/2, 1/2, 1/2)": [77, 77, 84, 84, 86, 86, 97, 97, 134, 134, 197, 197, 204, 204, 213, 213, 278, 278]}, "dispersion_cm-1": {"(ζ, 0, 0)": {"ζ = 0": [0, 0, 0, 82, 84, 90, 100, 102, 107, 136, 151, 207, 207, 213, 235, 244, 246, 252], "ζ = 1/4*": [38, 39, 69, 82, 83, 88, 91, 94, 122, 133, 150, 205, 213, 233, 234, 235, 239, 257], "ζ = 1/2*": [59, 62, 70, 73, 80, 85, 93, 100, 132, 135, 150, 212, 217, 225, 226, 233, 256, 258], "ζ = 3/4*": [38, 49, 56, 66, 89, 91, 95, 107, 122, 132, 152, 203, 213, 228, 234, 238, 244, 259], "ζ = 1": [45, 51, 58, 58, 59, 74, 98, 101, 112, 146, 152, 207, 208, 213, 229, 243, 252, 259]}, "(0, ζ, 0)": {"ζ = 0": [0, 0, 0, 82, 84, 90, 100, 102, 107, 136, 151, 207, 207, 213, 235, 244, 246, 252], "ζ = 1/4*": [13, 15, 19, 80, 80, 93, 97, 101, 108, 138, 151, 207, 207, 213, 234, 244, 249, 252], "ζ = 1/2*": [26, 29, 36, 73, 74, 91, 96, 101, 110, 141, 152, 207, 208, 213, 231, 243, 252, 253], "ζ = 3/4*": [38, 42, 51, 64, 66, 81, 97, 101, 111, 144, 152, 207, 208, 213, 230, 243, 252, 257], "ζ = 1": [45, 51, 58, 58, 59, 74, 98, 101, 112, 146, 152, 207, 208, 213, 229, 243, 252, 259]}, "(0, 0, ζ)": {"ζ = 0": [0, 0, 0, 82, 84, 90, 100, 102, 107, 136, 151, 207, 207, 213, 235, 244, 246, 252], "ζ = 1/8*": [16, 20, 44, 79, 82, 93, 100, 101, 105, 134, 162, 205, 215, 216, 230, 241, 248, 250], "ζ = 1/4*": [38, 39, 63, 76, 82, 96, 98, 99, 114, 128, 181, 204, 219, 220, 228, 235, 246, 250], "ζ = 3/8*": [56, 57, 63, 78, 83, 87, 91, 106, 124, 125, 194, 202, 216, 225, 227, 240, 241, 251], "ζ = 1/2": [65, 65, 73, 73, 86, 86, 90, 90, 128, 128, 200, 200, 220, 220, 232, 232, 249, 249]}}, "density_of_states": {"bin_width_cm-1": 20, "percent_of_modes": [0, 2, 7, 11, 20, 7, 9, 1, 2, 5, 14, 11, 7, 5]}, "mean_frequency_cm-1": 148, "mean_frequency_by_element_cm-1": {"Ba": 98, "As": 121, "F": 224}, "debye_temperature_of_the_mean_frequency_K": 284, "widest_gap_cm-1": 0, "zero_point_energy_meV_per_atom": 27.5, "vibrational_free_energy_meV_per_atom": {"50 K": 27, "100 K": 22, "200 K": -1, "298 K": -35, "600 K": -182, "1000 K": -436}, "vibrational_entropy_J_per_K_mol_atoms": {"50 K": 5.2, "100 K": 14.4, "200 K": 28.3, "298 K": 37.5, "600 K": 54.5, "1000 K": 67.1}, "isochoric_heat_capacity_J_per_K_mol_atoms": {"50 K": 9.2, "100 K": 17.1, "200 K": 22.3, "298 K": 23.7, "600 K": 24.6, "1000 K": 24.8}, "isochoric_specific_heat_at_298_K_J_per_g_K": 0.307, "mean_on_site_force_constant_N_per_m": {"Ba": 90, "As": 81, "F": 58}, "rms_displacement_along_one_axis_at_298_K_Å": {"Ba": 0.102, "As": 0.12, "F": 0.115}, "rms_displacement_along_one_axis_at_0_K_Å": {"Ba": 0.039, "As": 0.049, "F": 0.066}, "rms_displacement_by_axis_at_298_K_Å": {"Ba": {"a": 0.094, "b": 0.116, "c": 0.096}, "As": {"a": 0.128, "b": 0.127, "c": 0.104}, "F": {"a": 0.107, "b": 0.126, "c": 0.111}}}, "structure": {"cell": {"a": 4.471, "b": 14.614, "c": 4.336}, "sites": [["Ba", "4c", 0, 0.1503, 0.25], ["As", "4c", 0, 0.4586, 0.25], ["F", "4c", 0, 0.7463, 0.25]], "relaxed_in": "r²SCAN+rVV10", "starting_structure": "a calculated one from the Alexandria database"}, "ground_state": {"method": "r²SCAN+rVV10", "program": "dft", "energy_above_hull_meV_per_atom": 0, "magnetic_order": "none"}, "notes_on_the_results": {"notes": ["The zone's boundary is listed only where a wave doubles the cell. The softest mode there has 85% of its kinetic energy on Ba and 11% on F, and moves the atoms mostly along c.", "The spectrum has no gap wider than 6 cm⁻¹."]}, "run_times": {"this_property": ["r²SCAN+rVV10 single point (6 atoms, 768 k-points): 26 s on 4 vCPUs (AMD EPYC).", "r²SCAN+rVV10 single point, 26 runs: from 15 s (6 atoms, 768 k-points) to 41 s (12 atoms, 384 k-points) on 16 vCPUs (AMD EPYC), summing to 12 min.", "phonopy, phonon spectrum and thermal properties from given force constants (6 atoms): 2 s on 4 vCPUs (AMD EPYC).", "phonopy, phonon density of states from given force constants (6 atoms): 1 s on 4 vCPUs (AMD EPYC).", "phonopy, phonon dispersion from given force constants (6 atoms): 2 s on 4 vCPUs (AMD EPYC).", "Together these used 3.2 vCPU-hours."]}}